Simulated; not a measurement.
{"formula": "AgAlS2", "space_group": "Pna2_1", "property": "relaxed structure and formation energy", "method": {"name": "r²SCAN", "program": "dft", "known_error": "On compounds other than oxides and halides in our tests, it missed measured formation enthalpies by 0.06 eV per atom and volumes by 1.6% on average. Its competing phases and elements may have used any of our builds. Put on one zero, their energies agreed within 0.13 meV per atom in nine of ten, but about one magnetic run in fifty ended in another state."}, "notes": ["A learned potential took the relaxation's first steps, and DFT finished it. No distortion of lower symmetry was looked for, except any that an order of spins or orbitals brings, so the crystal may be unstable against one.", "The hull is built from a list of measured and predicted phases of these elements, in the same method. Most of those were relaxed by a learned potential and then loosely by DFT, which in a few left the potential's cell as it was.", "In our tests the cohesive energies of 22 transition metals missed by 0.4 eV per atom on average, and a compound carries its elements' errors in proportion.", "A label such as S1 counts that element's sites, in the structure's order.", "The formation energy is relative to fcc Ag, fcc Al and orthorhombic S₈.", "r²SCAN puts Cu's and Ag's filled d levels too high, so such a compound's gap is typically 0.6 to 1.1 eV too narrow, and can close."], "structure": {"cell": {"a": 6.596, "b": 8.007, "c": 6.456}, "sites": [["Ag", "4a", 0.0853, 0.1262, 0], ["Al", "4a", 0.0702, 0.6255, 0.008], ["S", "4a", 0.0564, 0.6054, 0.6584], ["S", "4a", 0.1012, 0.1437, 0.6075]], "relaxed_in": "r²SCAN", "before_relaxation": {"source": "a guess, made by putting other elements into another crystal's structure, and relaxing or resizing it with learned potentials", "space_group": "Pna2_1", "cell": {"a": 6.674, "b": 7.934, "c": 6.45}, "sites": [["Ag", "4a", 0.0888, 0.1242, 0], ["Al", "4a", 0.0689, 0.6259, 0.0085], ["S", "4a", 0.0581, 0.607, 0.6579], ["S", "4a", 0.105, 0.1425, 0.6068]]}}, "values": {"formation_energy_eV_per_atom": -0.91, "energy_above_hull_meV_per_atom": 0, "cohesive_energy_eV_per_atom": 4.0, "band_gap_eV": 2.67, "gap_is_direct": true, "least_direct_gap_eV": 2.67, "density_g_per_cm3": 3.88, "volume_Å3_per_atom": 21.31, "magnetic_order": "none", "dimensions_of_bonding": 3, "is_polar": true, "nearest_neighbours_Å": {"Al–S": 2.25, "Ag–S": 2.54}, "neighbours": {"Ag": "4 S (1 at 2.54, 1 at 2.56 and 2 at 2.58 Å) [AgS₄ tetrahedron, angles 103 to 115°]", "Al": "4 S (1 at 2.25, 1 at 2.26 and 2 at 2.27 Å) [AlS₄ tetrahedron]", "S1": "2 Al at 2.25 and 2.27 Å (120° apart) and 2 Ag at 2.56 and 2.58 Å", "S2": "2 Al at 2.26 and 2.27 Å (117° apart) and 2 Ag at 2.54 and 2.58 Å"}, "shortest_distances_of_other_pairs_Å": {"Ag–Al": 3.78, "Ag–Ag": 3.85, "Al–Al": 3.85}, "lowest_mixture_of_other_formulas": [{"formula": "Al2S3", "space_group": "I4_1/amd", "share_of_atoms": 0.556, "formation_energy_eV_per_atom": -1.244, "structure_is_from": "the Materials Project"}, {"formula": "Ag9AlS6", "space_group": "P1", "share_of_atoms": 0.444, "formation_energy_eV_per_atom": -0.32, "structure_is_from": "Alexandria"}], "energy_above_that_mixture_meV_per_atom": -77}, "measured": ["Measured on AgAlS2 (I-42d): band gap 3.13 eV (single crystal, room-temperature gap).", "Measured on AgAlS2 (chalcopyrite, I-42d): band gap 3.13 eV.", "Measured on AgAlS2 (chalcopyrite, I-42d): density 3.94 g/cm³.", "Measured on AlAgS2 (P3m1): volume 18.14 Å³/atom (diffraction)."], "notes_on_the_results": {"notes": ["Through its 4 S, Ag shares corners with 4 Ag (Ag–S–Ag 97 to 102°) and 8 Al. Through its 4 S, Al shares corners with 8 Ag and 4 Al (Al–S–Al 117 to 120°).", "Another structure of this formula, a measured one (COD 1509153) in space group I-42d, lies 3 meV per atom below the crystal, which counts as a tie, and has nearly the same volume.", "The relaxed crystal is itself among the listed phases, one built by analogy with a form of AgInS₂.", "No moments survive from a start with parallel spins.", "The band gap is direct, at Γ."]}, "run_times": {"relaxation_and_ground_state": ["The learned potential PET-MAD, first guess at the structure, which DFT may not use (16 atoms): 11 s on 4 vCPUs (Intel Xeon).", "r²SCAN single point, 2 runs (16 atoms): 23 s (36 k-points, spin-polarised) and 24 s (120 k-points) on 4 vCPUs (AMD EPYC).", "r²SCAN relaxation (16 atoms, 36 k-points, 4 steps): 22 s on 4 vCPUs (AMD EPYC).", "r²SCAN single point with band energies (16 atoms, 36 k-points, bands at 66 k-points): 15 s on 16 vCPUs (AMD EPYC).", "r²SCAN single point with band energies, 2 runs (16 atoms, 36 k-points): 15 s (bands at 7 k-points) and 31 s (bands at 25 k-points) on 4 vCPUs (AMD EPYC).", "Together these used 12 vCPU-minutes."]}}